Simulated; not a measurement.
{"formula": "WO3", "space_group": "P2_1/c", "property": "a dopant's or impurity's charge states, levels and formation energy", "of": {"defect": "Au on W's site"}, "series": ["Guests on W's site in WO3 (P2_1/c)", "Au on W's site in different crystals"], "results": {"r²SCAN": {"method": {"name": "r²SCAN supercell at one k-point, searched from several starting structures in PBEsol, corrected for its size, and set against HSE06's band edges, with the energies of the states that are stable or nearly so from a larger supercell of 160 atoms", "program": "VASP 6.6.1 for the supercells and the alignment of the band edges, and our DFT code for the host's permittivities, gap in HSE06 and competing phases, with our own scripts for the search, the relaxations and the size correction", "known_error": "As it's run here, against 33 measured levels of 4d and 5d metals on a site (21 in Si or Ge), this method was 0.18 eV off on average, or 14% of the gap (35% at worst), and mostly too high, where guessing mid-gap is 26% off. Any that it didn't find in the gap (5) count as at its edge. That passed our mark. The tests of the method as it's run here weren't blind: the calculation, and our rules for which values count, were refined after results on those cases had been seen, though nothing was fitted to them. Formation energies were checked only for 8 interstitial 3d metals in Si, and were 0.43 eV (16%) from measured ones on average, and mostly too low.", "formation_energies": "They are VASP's, all raised by 0.23 eV, which is our DFT code's difference from it on single points at a charge of −1, each with its own elements. That is because VASP's PAW files here are lighter. At a charge of −3 the shifted energy still lies about 0.12 eV below our DFT code's."}, "values": {"host_band_gap_in_HSE06_eV": 3.1, "stable_charges": [0, -1, -3], "further_charges_may_be_stable": true, "transition_levels": [{"charges": "0/-1", "above_valence_band_eV": 1.43, "below_conduction_band_eV": 1.68}, {"charges": "-1/-3", "above_valence_band_eV": 1.88, "below_conduction_band_eV": 1.23}], "formation_energy_with_fermi_level_at_valence_band_top_eV": {"0": 6.47, "-1": 7.89, "-2": 9.83, "-3": 11.65}, "formation_energy_with_fermi_level_in_mid_gap_eV": 6.34, "growth_for_these_energies": {"favours_the_defect": "most", "chemical_potentials_from_elements_at_0_K_eV": {"Au": 0.0, "W": -5.96}, "in_equilibrium_with": ["elemental Au", "O₂ gas at 1000 K and 1 bar"]}, "unpaired_electrons": {"0": 1, "-1": 0, "-3": 0}, "capture_of_a_carrier": {"charge_before": 0, "captures": "electron", "zero_phonon_line_eV": 1.68, "relaxation_energy_eV": 1.66, "mean_phonon_energy_meV": null, "huang_rhys_factor": null, "classical_barrier_to_nonradiative_capture_eV": null, "emission_peak_if_radiative_eV": null, "emission_width_at_300_K_eV": null}}, "bader_charges": {"method": "Bader's partition of r²SCAN's density in our DFT code, on VASP's structures and spins, in units of e. They are usually much smaller than formal charges.", "by_the_cell's_charge": {"+1": {"guest": 1.43, "atom_that_it_replaces": 3.18, "nearest_neighbours": [{"element": "O", "count": 4, "mean_charge": -0.68, "in_the_perfect_crystal": -1.06}]}, "0": {"guest": 1.4, "atom_that_it_replaces": 3.18, "nearest_neighbours": [{"element": "O", "count": 4, "mean_charge": -0.76, "in_the_perfect_crystal": -1.06}]}, "−1": {"guest": 1.92, "atom_that_it_replaces": 3.18, "nearest_neighbours": [{"element": "O", "count": 6, "mean_charge": -0.93, "in_the_perfect_crystal": -1.06}]}, "−3": {"guest": 1.5, "atom_that_it_replaces": 3.18, "nearest_neighbours": [{"element": "O", "count": 4, "mean_charge": -0.97, "in_the_perfect_crystal": -1.08}]}}}, "second_code": {"method": "Our DFT code repeated the stable states in r²SCAN as single points on VASP's structures and spins, with its own PAW files and its own energies of the elements. It then searched each for a lower electronic state, with the spin free and the atoms held. The structures, the band edges, any change in a larger supercell and any hydrogen-like estimate are taken from the first calculation, so those aren't checked.", "levels_above_valence_band": {"(0/−1)": {"VASP_eV": 1.43, "dft_eV": 1.48, "difference_as_percent_of_the_gap": 1.6}, "(−1/−3)": {"VASP_eV": 1.88, "dft_eV": 1.94, "difference_as_percent_of_the_gap": 2.0}}, "formation_energy_from_the_elements_in_mid_gap": {"VASP_eV": 12.07, "dft_eV": 12.3, "difference_as_percent": 1.9}, "search_by_charge": {"+1": "It found no state more than 0.05 eV lower.", "0": "It found no state more than 0.05 eV lower.", "−1": "It found no state more than 0.05 eV lower.", "−3": "It found no state more than 0.05 eV lower."}}, "g0w0": {"method": "Our DFT code ran G₀W₀ from r²SCAN, without spin–orbit coupling, on the host's own cell, with a k-mesh of 3×3×2, and on the defect's closed shells, with the supercell's 64 sites and one k-point. A closed shell's quasiparticle gives the level with the atoms held, and our own code corrects that for the cell's size, taking its charge as a point. VASP's energy of the relaxation that follows is added where an electron leaves, and subtracted where one arrives. A level that takes several electrons at once is the mean of its steps. These levels weren't converged in the cell's size or checked against measurements, and a d or f level can depend strongly on the functional from which G₀W₀ starts.", "host's_gap_eV": 3.21, "levels": {"(0/−1)": {"r²SCAN's_level_as_percent_of_HSE06's_gap": 46, "G₀W₀'s_level_above_its_valence_band_eV": 1.21, "as_percent_of_its_gap": 38, "steps": [{"from_charge": -1, "to_charge": 0, "G₀W₀'s_level_with_the_atoms_held_eV": 0.21, "r²SCAN's_relaxation_energy_eV": 1.03, "change_in_a_larger_supercell_eV": -0.03}]}, "(−1/−3)": {"r²SCAN's_level_as_percent_of_HSE06's_gap": 61, "no_value_in_G₀W₀": "A run gave no result."}}}}, "HSE06": {"method": {"name": "HSE06 supercell at one k-point, with the atoms relaxed from where r²SCAN left them after a search in PBEsol, and also from where the other hybrid did, and corrected for its size, with r²SCAN's changes of energy in a larger supercell of 160 atoms", "program": "Our DFT code, after the semilocal runs in VASP 6.6.1, with our own scripts for the search, the relaxations and the size correction", "known_error": "As it's run here, against 33 measured levels of 4d and 5d metals on a site (21 in Si or Ge), this method was 0.12 eV off on average, or 10% of the gap (32% at worst), and mostly too high, where guessing mid-gap is 26% off. Any that it didn't find in the gap (6) count as at its edge. That passed our mark. The tests of the method as it's run here weren't blind: the calculation, and our rules for which values count, were refined after results on those cases had been seen, though nothing was fitted to them."}, "values": {"host_band_gap_eV": 3.17, "stable_charges": null, "transition_levels": [{"charges": "+1/0", "above_valence_band_eV": null, "below_conduction_band_eV": null}, {"charges": "0/-3", "above_valence_band_eV": 1.82, "below_conduction_band_eV": 1.35}]}}, "DD-RSH-CAM": {"method": {"name": "DD-RSH-CAM supercell at one k-point, with the atoms relaxed from where r²SCAN left them after a search in PBEsol, and also from where the other hybrid did, and corrected for its size, with r²SCAN's changes of energy in a larger supercell of 160 atoms", "program": "Our DFT code, after the semilocal runs in VASP 6.6.1, with our own scripts for the search, the relaxations and the size correction", "known_error": "As it's run here, against 31 measured levels of 4d and 5d metals on a site (21 in Si or Ge), this method was 0.17 eV off on average, or 13% of the gap (32% at worst), and mostly too high, where guessing mid-gap is 25% off. Any that it didn't find in the gap (6) count as at its edge. That passed our mark. It gave no value for 2 more. The tests of the method as it's run here weren't blind: the calculation, and our rules for which values count, were refined after results on those cases had been seen, though nothing was fitted to them."}, "values": {"host_band_gap_eV": 3.86, "stable_charges": null, "transition_levels": [{"charges": "+1/0", "above_valence_band_eV": null, "below_conduction_band_eV": null}, {"charges": "0/-3", "above_valence_band_eV": 2.41, "below_conduction_band_eV": 1.45}]}}}, "agreement": "This defect has no settled list of stable charges in HSE06 or DD-RSH-CAM, so the functionals aren't compared on those, or on whether it has donor or acceptor levels. The one level that can be compared is (0/−3): HSE06 and DD-RSH-CAM put it 57% and 62% of the way up their gaps, and differ by 5% of the gap. Levels that aren't settled in HSE06 and DD-RSH-CAM are left out of this comparison, and may differ more. These results aren't independent: the hybrids start from r²SCAN's structures and spins, or from each other's, and try no other charge, and r²SCAN takes HSE06's band edges.", "formation_energy_from_the_elements_in_mid_gap": {"about": "The guest comes from its element at 0 K, and any atom that it replaces returns to its own, so no compound limits their chemical potentials. The Fermi level is in the middle of HSE06's gap, and each method has its own lowest charge there. The elements have r²SCAN's structures and magnetic orders in each method, but for weak moments and moves worth under 0.05 eV, and any change that r²SCAN found in a larger supercell is added in each. Unless it's noted otherwise, the r²SCAN and rev-vdW-DF2 values are VASP's, shifted by our DFT code's difference from it on single points in r²SCAN. The HSE06 value comes from the same code and supercells as its levels, with no dispersion forces. The rev-vdW-DF2 value comes from single points in VASP on r²SCAN's structures and spins, at each charge within 0.5 eV of the lowest in r²SCAN. HSE06's and rev-vdW-DF2's formation energies haven't been checked against measurements. The shift of VASP's values is 0.23 eV upwards.", "r²SCAN": {"program": "VASP, shifted towards our DFT code", "charge": -1, "energy_eV": 12.3}, "HSE06": {"no_value": "It isn't settled in this method."}, "rev-vdW-DF2": {"program": "VASP, shifted towards our DFT code", "charge": -1, "energy_eV": 11.66}, "agreement": {"on_the_sign": "they agree", "spread_eV": 0.64, "spread_as_percent_of_the_mean_size": 5}}, "explaining_quantities": {"about": "These are for the first supercell, and the charges that came out stable, except those whose energy is only an estimate. Each functional relaxes from the last one's structure, and stops once it's predicted to gain under 8 meV more (16 in r²SCAN, after its first step), so distances may be a few hundredths of an Å off its own minimum, or still the last one's. One k-point can split bonds that should be equal, by as much as 6% for a soft centre in a narrow gap, and so a splitting of that size doesn't show a real distortion. A guest's move off its site may be false too. Orbitals are Kohn–Sham ones at the supercell's one k-point, which misses the band edges, and count from that functional's own valence-band top with no correction for the cell's charge, so they aren't transition levels. The nearest atoms needn't all be bonded.", "host_band_edges_on_r²SCAN's_structure_with_the_mean_potentials_aligned": {"r²SCAN": {"valence_band_top_eV": 0.0, "conduction_band_bottom_eV": 2.1}, "HSE06": {"valence_band_top_eV": -0.67, "conduction_band_bottom_eV": 2.43}}, "host_static_permittivity_in_r²SCAN_principal_values": [10.3, 37.6, 60.6], "r²SCAN": {"moments_and_shares": "within VASP's atomic spheres", "nearest_atoms_of_the_replaced_atom_Å": {"O": [1.76, 1.81, 1.82, 1.99, 2.02, 2.18]}, "by_charge": {"+1": {"is_settled": false, "nearest_atoms_Å": {"O": [1.93, 1.94, 1.95, 1.97, 2.42, 2.65]}, "guest_off_its_site_Å": 0.76, "largest_move_of_a_host_atom_Å": 1.79, "the_cell's_moment_μB": 2, "moment_on_the_guest_μB": 0.07, "highest_filled_orbital": {"eV": -0.01, "percent_on_the_guest": 0}, "lowest_empty_orbital": {"eV": 1.29, "percent_on_the_guest": 10}}, "0": {"nearest_atoms_Å": {"O": [1.92, 1.94, 1.98, 1.99, 2.38, 2.66]}, "guest_off_its_site_Å": 0.74, "largest_move_of_a_host_atom_Å": 1.78, "the_cell's_moment_μB": 1, "moment_on_the_guest_μB": 0.01, "highest_filled_orbital": {"eV": 0.11, "percent_on_the_guest": 8}, "lowest_empty_orbital": {"eV": 1.67, "percent_on_the_guest": 5}}, "-1": {"nearest_atoms_Å": {"O": [1.96, 1.97, 1.97, 1.97, 1.98, 2.04]}, "guest_off_its_site_Å": 0.19, "largest_move_of_a_host_atom_Å": 0.24, "the_cell's_moment_μB": 0, "highest_filled_orbital": {"eV": 0.0, "percent_on_the_guest": 6}, "lowest_empty_orbital": {"eV": 1.67, "percent_on_the_guest": 34}}, "-3": {"nearest_atoms_Å": {"O": [1.96, 1.97, 1.97, 1.97, 2.45, 2.45]}, "guest_off_its_site_Å": 0.32, "largest_move_of_a_host_atom_Å": 0.63, "the_cell's_moment_μB": 0, "highest_filled_orbital": {"eV": 0.58, "percent_on_the_guest": 40}, "lowest_empty_orbital": {"eV": 2.27, "percent_on_the_guest": 22}}}}, "HSE06": {"moments_and_shares": "Hirshfeld's and Voronoi's, in our DFT code", "nearest_atoms_of_the_replaced_atom_Å": {"O": [1.74, 1.8, 1.81, 1.98, 2.01, 2.18]}, "by_charge": {"+1": {"is_settled": false, "nearest_atoms_Å": {"O": [1.92, 1.93, 1.94, 1.95, 2.4, 2.62]}, "guest_off_its_site_Å": 0.74, "largest_move_of_a_host_atom_Å": 1.81, "the_cell's_moment_μB": 2, "moment_on_the_guest_μB": 0.1, "highest_filled_orbital": {"eV": -0.01, "percent_on_the_guest": 0}, "lowest_empty_orbital": {"eV": 2.51, "percent_on_the_guest": 8}}, "0": {"is_settled": false, "nearest_atoms_Å": {"O": [1.92, 1.92, 1.96, 1.98, 2.36, 2.63]}, "guest_off_its_site_Å": 0.73, "largest_move_of_a_host_atom_Å": 1.8, "the_cell's_moment_μB": 1, "moment_on_the_guest_μB": 0.02, "highest_filled_orbital": {"eV": 0.1, "percent_on_the_guest": 6}, "lowest_empty_orbital": {"eV": 3.29, "percent_on_the_guest": 3}}, "-3": {"is_settled": false, "nearest_atoms_Å": {"O": [1.94, 1.94, 1.95, 1.95, 2.44, 2.45]}, "guest_off_its_site_Å": 0.32, "largest_move_of_a_host_atom_Å": 0.63, "the_cell's_moment_μB": 0, "highest_filled_orbital": {"eV": 0.5, "percent_on_the_guest": 36}, "lowest_empty_orbital": {"eV": 3.41, "percent_on_the_guest": 1}}}}, "DD-RSH-CAM": {"moments_and_shares": "Hirshfeld's and Voronoi's, in our DFT code", "nearest_atoms_of_the_replaced_atom_Å": {"O": [1.73, 1.79, 1.8, 1.97, 1.99]}, "by_charge": {"+1": {"is_settled": false, "nearest_atoms_Å": {"O": [1.92, 1.93, 1.93, 1.93, 2.36]}, "guest_off_its_site_Å": 0.69, "largest_move_of_a_host_atom_Å": 1.87, "the_cell's_moment_μB": 2, "moment_on_the_guest_μB": 0.05, "highest_filled_orbital": {"eV": -0.04, "percent_on_the_guest": 0}, "lowest_empty_orbital": {"eV": 4.06, "percent_on_the_guest": 6}}, "0": {"is_settled": false, "nearest_atoms_Å": {"O": [1.9, 1.92, 1.94, 1.97, 2.34]}, "guest_off_its_site_Å": 0.7, "largest_move_of_a_host_atom_Å": 1.81, "the_cell's_moment_μB": 1, "moment_on_the_guest_μB": 0.0, "highest_filled_orbital": {"eV": -0.01, "percent_on_the_guest": 4}, "lowest_empty_orbital": {"eV": 4.27, "percent_on_the_guest": 0}}, "-3": {"is_settled": false, "nearest_atoms_Å": {"O": [1.93, 1.93, 1.94, 1.94, 2.43]}, "guest_off_its_site_Å": 0.31, "largest_move_of_a_host_atom_Å": 0.64, "the_cell's_moment_μB": 0, "highest_filled_orbital": {"eV": 0.29, "percent_on_the_guest": 34}, "lowest_empty_orbital": {"eV": 4.16, "percent_on_the_guest": 0}}}}}, "structure": {"host": {"relaxed_in": "r²SCAN", "relaxed_by": "our DFT code", "cell": {"a": 5.285, "b": 5.195, "c": 7.74, "beta": 91.36}, "sites": [["W", "4e", 0.2458, 0.2352, 0.2141], ["O", "4e", 0.0393, 0.5369, 0.2825], ["O", "4e", 0.2482, 0.1853, 0.494], ["O", "4e", 0.469, 0.5314, 0.7175]], "starting_structure": "a calculated one from the Materials Project"}, "defect_in_r²SCAN": {"supercell_vectors_Å": [[0.0, -10.39, 0.0], [10.571, 0.0, 0.012], [5.093, -5.195, 7.743]], "the_16_nearest_atoms_from_the_guest_by_charge_Å": {"+1, not settled": [["O", -1.48, -1.09, -0.59], ["O", 0.48, 0.11, -1.87], ["O", -0.48, -0.16, 1.88], ["O", 1.36, 1.41, 0.27], ["O", -1.37, 1.99, 0.12], ["O", -0.36, 0.93, -2.46], ["O", 2.17, -1.77, 1.58], ["W", 2.53, -2.3, -0.06], ["W", -0.47, 0.57, 3.51], ["O", 3.48, -0.69, -0.53], ["O", -1.45, -3.3, -0.1], ["W", 2.26, 2.93, 0.0], ["O", 1.17, -3.55, -0.19], ["W", -3.08, -2.28, 0.0], ["O", 0.71, 1.89, 3.29], ["O", 2.28, -2.27, -2.15]], "0": [["O", 0.41, 0.04, -1.88], ["O", -0.4, -0.18, 1.89], ["O", -1.68, -0.94, -0.46], ["O", 1.4, 1.4, 0.21], ["O", -1.35, 1.96, 0.2], ["O", -0.34, 0.94, -2.47], ["O", 2.19, -1.81, 1.61], ["W", 2.52, -2.33, -0.05], ["O", 3.42, -0.7, -0.53], ["W", -0.44, 0.55, 3.52], ["W", -2.98, -2.17, -0.03], ["W", 2.29, 2.96, 0.0], ["O", 1.16, -3.56, -0.19], ["O", -1.49, -3.45, -0.05], ["O", 0.73, 1.88, 3.32], ["O", -2.97, -1.89, 1.7]], "-1": [["O", 1.08, -1.6, -0.31], ["O", -1.64, -1.05, -0.26], ["O", 0.04, 0.42, -1.92], ["O", 1.61, 1.09, 0.34], ["O", -1.11, 1.6, 0.37], ["O", -0.05, -0.38, 2.0], ["W", -2.55, -2.6, 0.34], ["W", 2.55, -2.61, 0.34], ["W", -2.68, 2.56, 0.37], ["W", -0.12, 0.08, 3.73], ["W", 2.71, 2.55, 0.38], ["O", -1.09, -3.67, 0.33], ["O", 1.13, 3.69, -0.14], ["W", 0.06, 0.14, -3.88], ["O", 3.74, -1.07, -0.14], ["O", -2.6, 2.31, -1.79]], "-3": [["O", -1.17, 1.52, 0.39], ["O", 1.56, 1.13, 0.37], ["O", 1.16, -1.54, -0.4], ["O", -1.57, -1.13, -0.39], ["O", -0.03, -0.72, 2.34], ["O", 0.04, 0.68, -2.36], ["W", -2.52, -2.58, 0.22], ["W", 2.55, -2.56, 0.23], ["W", -2.65, 2.58, 0.23], ["W", 2.71, 2.54, 0.24], ["O", -2.45, 2.14, -1.94], ["O", 2.49, -2.14, 1.94], ["O", 2.53, 2.13, -1.95], ["W", -0.12, 0.13, 3.85], ["O", -2.52, -2.19, 1.94], ["O", 1.15, 3.69, -0.28]]}}}, "notes": {"on all the methods": ["Charges from +1 to −3 were calculated, in a supercell of 64 atoms whose images lie 10.4 Å apart. There, at one mean-value k-point, away from Γ, VASP relaxed 120 defect structures with PBEsol, and then, with r²SCAN, the best at each charge that the defect held. A relaxation stops, often at its first step in the second functional, once it is predicted to gain under 4 meV more in the first or 8 meV in the second (16 after its first step), and that gain is counted. One that runs out of steps may have up to 50 meV left. The size correction (after Kumagai and Oba) uses a static permittivity of 10 to 61 by axis. Of the structures in PBEsol, 52 began from random distortions, at charges of +1, 0, −1, −2 and −3, and three of these came to no usable end. Where PBEsol left other forms near the best there, the lowest few were relaxed in r²SCAN too. Last, seven in PBEsol began from the best structure of a nearby charge. That stage, with its finds carried to nearby charges, lowered the first supercell's own state by 0.39 eV at +1 and 0.30 eV at 0.", "Only the nearest neighbours are listed, so longer bonds may be left out.", "Every value leaves out spin–orbit coupling, which in r²SCAN narrows the host's gap by 0.05 eV (2%). It is strong in the 5d shell of Au, so any level or spin that involves that shell is less sure.", "The host was relaxed with its symmetry kept. On a coarser k-mesh that both codes took, VASP's gap with the supercell's PAW files differs from our DFT code's in HSE06 by −0.182 eV (−5.9%), and in DD-RSH-CAM by −0.275 eV (−7.0%). The conduction-band bottom is set by our DFT code's gap, so depths below it from VASP's cells would change by as much against VASP's own.", "DD-RSH-CAM's share of exact exchange comes from the electronic permittivity in r²SCAN, and wasn't made self-consistent. Fitted to the screening in the random-phase approximation on r²SCAN's bands, its inverse range is 1.33 Å⁻¹.", "The search can still miss a lower structure. In 91 settled defects of a random sample, twelve further random starting structures at each charge that they held lowered the least energy at some Fermi level by over 0.1 eV in 11, in r²SCAN's first supercell. The median of those falls was 0.4 eV (17% of the gap), and the largest 1.9 eV. Counting unstable charges too, 27 of 424 states fell by over 0.1 eV. This record's values include no such further random structures.", "At a charge of +1 and 0, the stage with random starts replaced the search's earlier state, for a gain of under 0.5 eV. That earlier state didn't go on to any larger supercell or hybrid, where it could be the lower. ", "To scale any error here, 0.1 eV is 3.2% of this crystal's gap in HSE06. The tests and other runs of ours that the methods' notes cite mostly used earlier builds of the programs."], "on r²SCAN": ["Aligned by the mean electrostatic potential, HSE06's valence-band top lies 0.67 eV below r²SCAN's, and its conduction-band bottom 0.33 eV above r²SCAN's, whose gap is 2.10 eV with the supercell's settings. Unless it is said below, a deep level stays put while those edges move, so its depth changes by that edge's shift.", "With r²SCAN, VASP also relaxed the states that are stable or nearly so in a larger supercell, of 160 atoms whose images lie 13.9 Å apart, and corrected them likewise. That changed their energies by +0.23 eV at +1, +0.12 eV at 0, +0.09 eV at −1, +0.12 eV at −2, +0.17 eV at −2 with the hole trapped and +0.13 eV at −3. The results include those changes, while the structures and the relaxation that follows a capture are the first cell's. Any other charge takes the change of the nearest one that was repeated without a trapped carrier. Counting from the valence-band top, the first cell alone gave (+1/0) at 1.18 eV; (0/−1) at 1.46 eV; (−1/−3) at 1.86 eV. Not all of that is settled. A still larger cell might move (+1/0) by up to as much again, either way.", "The level (−1/−3) takes more than one electron at once, but there the charge −2 lies 0.06 eV higher, so near that a negative U isn't shown.", "At a charge of −3, it has 4 O at 1.97 Å, where W had 5 O at 1.75 to 2.00 Å (of which 1 O is now 2.45 Å away), and lies 0.3 Å off the site. At a charge of −1, it has 6 O at 1.96 to 2.04 Å, where W had 6 O at 1.75 to 2.18 Å. At a charge of 0, with one unpaired electron and 92% of the atoms' spin on two O, it has 4 O at 1.92 to 1.99 Å, where W had 5 O at 1.75 to 2.00 Å (of which 2 O are now 2.38 to 2.66 Å away), and lies 0.7 Å off the site, and one O atom has moved 1.8 Å off its site, and two O have formed a bond of 1.31 Å. At a charge of +1, with two unpaired electrons and 74% of the atoms' spin on three O, it has 4 O at 1.93 to 1.97 Å, where W had 5 O at 1.75 to 2.00 Å (of which 2 O are now 2.42 to 2.65 Å away), and lies 0.8 Å off the site, and one O atom has moved 1.8 Å off its site, and two O have formed a bond of 1.31 Å.", "At a charge of 0 the defect can capture an electron from the conduction-band bottom, which frees 1.68 eV. The atoms then rearrange, by 15.2 amu^½ Å in mass-weighted distance, and give 1.66 eV to phonons, so the emission peaks at 0.02 eV. Of that relaxation, 0.32 eV is the correction for the cell's size, mostly for the ions' polarisation beyond it. The motion and its forces are only those within the cell. An atom moves by 1.5 Å or more, even to the nearest copy of the final structure. Any error in HSE06's gap passes into these energies. So this capture's relaxation probably includes a step from one well to another, which one pair of parabolas doesn't describe, and no phonon energy, Huang–Rhys factor, barrier or width is given. With the atoms held, the captured electron's level lies near its band as the supercell's own run has that, which needn't be at the edge from which these energies count. So it may be mixed with that band's states, which would weaken the forces, and the phonons' energy, the Huang–Rhys factor and any emission's width aren't settled. This isn't the light of a transition within Au's own d or f shells, which wasn't calculated. By these energies so much of what the capture frees goes to phonons that it would hardly give light, so its peak is only for information. In our tests of an earlier version of this method in GaN, emission peaks were 0.15 to 0.9 eV too low, or 4 to 26% of its gap.", "Where Au has a partly filled d or f shell, its levels are less sure, since r²SCAN misplaces such a shell.", "At a charge of +1, but for the move of the valence-band top to HSE06's, holes are bound hardly more deeply than in the perfect crystal, if at all, and may lie on the host. So that charge isn't counted. Whether a charge more positive than 0 is stable isn't known, since that turns on an energy that this method can't give.", "These numbers aren't settled, and are only for information. With the Fermi level at the valence-band top, the formation energy came out at 5.40 eV at a charge of +1. Counted from the valence-band top, the runs put the level (+1/0) at 1.07 eV.", "O₂ is taken as no richer than at 1000 K and 1 bar, and all else is at 0 K.", "In such a compound of W, HSE06's gap may be too wide as well as too narrow, and the levels' depths err with it. The edges' error also passes into the formation energies of charged states, and of those with a shallow or localised carrier.", "The chemical potentials rest on energies at 0 K in r²SCAN, by our DFT code, of the elements, the host and any competing phases, each relaxed within its symmetry and searched for lower magnetic states in small cells. Those phases were picked from lists of known and predicted crystals by earlier calculations and learned potentials' estimates, so one may have been missed. Unmeasured cells that seem to be only the host with a little of the guest weren't counted."], "on HSE06": ["Our DFT code then relaxed the perfect cell and eight of the defect's structures in HSE06, on the same lattice. The perfect cell's atoms moved by up to 0.07 Å, which gained 0.30 eV, and the defect's structures were given the same moves beforehand. The valence-band top and the gap of 3.17 eV are HSE06's by our DFT code for the crystal's own cell, whose atoms were relaxed likewise, but on a k-mesh and with its symmetry kept. That widened the gap by 0.06 eV.", "The study in r²SCAN has these doubts. At a charge of +1, but for the move of the valence-band top to HSE06's, holes are bound hardly more deeply than in the perfect crystal, if at all, and may lie on the host. So that charge isn't counted. Whether a charge more positive than 0 is stable isn't known, since that turns on an energy that this method can't give. The hybrid started only from its structures and what those became in the other hybrid, so a level beside a charge of +1 isn't settled here either.", "At each structure's end our DFT code searched for a lower electronic state, with the net spin free. The atoms were held in that search, so it can miss a state that is lower only once they have moved. For the states that count it found none more than 0.03 eV lower.", "At a charge of +1 the defect was also relaxed from the structure and spin that it has in DD-RSH-CAM, which gave no clearly lower state that it holds tightly.", "With r²SCAN, VASP also relaxed the states that are stable or nearly so in a larger supercell, of 160 atoms whose images lie 13.9 Å apart, and corrected them likewise. That changed their energies by +0.23 eV at +1, +0.12 eV at 0, +0.09 eV at −1, +0.12 eV at −2 and +0.13 eV at −3. HSE06 wasn't run in that cell, and its energies at those charges are given the same changes. A still larger cell might move a level by up to as much again, either way. Any other charge takes the change of the nearest one that was repeated without a trapped carrier. Where its own hole is spread and not trapped, that state takes the change of the one without it.", "As the Fermi level rises through the gap, the defect's charge seems to go from +1 to 0, then −3. (+1/0) isn't settled, and came out 1.00 eV above the valence-band top and 2.16 eV below the conduction-band bottom. (0/−3) lies 1.82 eV above the valence-band top and 1.35 eV below the conduction-band bottom. It takes more than one electron at once (negative U), and there the charge −1 lies 0.16 eV higher and −2 lies 0.15 eV higher.", "Counting from the valence-band top, the study from r²SCAN's energies, in HSE06's gap of 3.10 eV on r²SCAN's structure, has (+1/0) at 1.07 eV; (0/−1) at 1.43 eV; (−1/−3) at 1.88 eV. Not all of that study's levels are settled.", "At a charge of −3, it has 4 O at 1.95 Å, where W had 5 O at 1.74 to 1.99 Å (of which 1 O is now 2.44 Å away), and lies 0.3 Å off the site. At a charge of 0, with one unpaired electron and 94% of the atoms' spin on two O, it has 4 O at 1.92 to 1.98 Å, where W had 5 O at 1.74 to 1.99 Å (of which 2 O are now 2.36 to 2.63 Å away), and lies 0.7 Å off the site, and one O atom has moved 1.8 Å off its site, and two O have formed a bond of 1.28 Å. At a charge of +1, with two unpaired electrons and 82% of the atoms' spin on three O, it has 4 O at 1.92 to 1.95 Å, where W had 5 O at 1.74 to 1.99 Å (of which 2 O are now 2.40 to 2.62 Å away), and lies 0.7 Å off the site, and one O atom has moved 1.8 Å off its site, and two O have formed a bond of 1.28 Å.", "At a charge of −1 it can rearrange, but the best such structure that was found misses being stable by 0.16 eV where it comes nearest: it has 6 O at 1.93 to 2.02 Å, where W had 6 O at 1.74 to 2.18 Å.", "The defect's own relaxation in HSE06 gained 0.11 eV at +1, 0.09 eV at 0, 0.05 eV at −1, 0.05 eV at −2 and 0.05 eV at −3.", "The following capture's numbers are only for information, and aren't settled, since one of its two states isn't counted as stable. At a charge of −3 the defect can capture a hole from the valence-band top, which frees 1.67 eV. The atoms then move, by 5.6 amu^½ Å in mass-weighted distance, and give 1.01 eV to phonons, so the emission peaks at 0.66 eV. Of that relaxation, 0.22 eV is the correction for the cell's size, mostly for the ions' polarisation beyond it. The motion and its forces are only those within the cell. By the forces that set off that motion, the phonons' mean energy is 67 meV, and so the Huang–Rhys factor is 15. That makes the band 0.61 eV wide at half its height in the cold, and 0.66 eV at 300 K. The two states' parabolas cross 0.11 eV up, which is the classical barrier to capture without light. Any error in HSE06's gap passes into these energies. This capture is at the level (−2/−3), 1.67 eV above the valence-band top and 1.50 eV below the conduction-band bottom. That isn't among the levels above, since the state at a charge of −2 misses being stable by 0.15 eV where it comes nearest. In that state, with one unpaired electron and 68% of the atoms' spin on one Au and one O, it has 6 O at 1.94 to 2.23 Å, where W had 6 O at 1.74 to 2.18 Å.", "Where Au has a partly filled d or f shell, its levels are less sure, since its starting structures and spins come from semilocal functionals, and a hybrid too can misplace such a shell.", "In such a compound of W, HSE06's gap may be too wide as well as too narrow, and the levels' depths err with it.", "The search can miss holes that are trapped on separate anions, and the hybrid was given a further start for them only where its notes say so, on one choice of atoms. So a state with several holes may lie lower than any here, by some tenths of an eV or more, which would move or add levels on the valence band's side."], "on DD-RSH-CAM": ["Our DFT code then relaxed the perfect cell and eight of the defect's structures in DD-RSH-CAM, on the same lattice. The perfect cell's atoms moved by up to 0.16 Å, which gained 1.24 eV, and the defect's structures were given the same moves beforehand. The valence-band top and the gap of 3.86 eV are DD-RSH-CAM's by our DFT code for the crystal's own cell, whose atoms were relaxed likewise, but on a k-mesh and with its symmetry kept. That narrowed the gap by 0.04 eV. DD-RSH-CAM's share of exact exchange falls from 100% at short range to 19% at long range, which is the inverse of the crystal's electronic permittivity, and is half way between at 0.4 Å. Where a band edge is made of d levels whose shell isn't full, DD-RSH-CAM's gap can be far too wide: by 1 to 3 eV in the monoxides from MnO to NiO (Liu et al., 2020, J. Phys.: Condens. Matter 32, 015502). In our tests it is 0.7 eV too wide in TiO₂, whose shell is empty, and in LiCoO₂, whose cobalt has no moment, it is 6.5 eV where HSE06 gives 4.2.", "The study in r²SCAN has these doubts. At a charge of +1, but for the move of the valence-band top to HSE06's, holes are bound hardly more deeply than in the perfect crystal, if at all, and may lie on the host. So that charge isn't counted. Whether a charge more positive than 0 is stable isn't known, since that turns on an energy that this method can't give. The hybrid started only from its structures and what those became in the other hybrid, so a level beside a charge of +1 isn't settled here either.", "At each structure's end our DFT code searched for a lower electronic state, with the net spin free. The atoms were held in that search, so it can miss a state that is lower only once they have moved. For the states that count it found none more than 0.03 eV lower.", "At a charge of +1 the defect was also relaxed from the structure and spin that it has in HSE06, which gave no clearly lower state that it holds tightly.", "With r²SCAN, VASP also relaxed the states that are stable or nearly so in a larger supercell, of 160 atoms whose images lie 13.9 Å apart, and corrected them likewise. That changed their energies by +0.23 eV at +1, +0.12 eV at 0, +0.09 eV at −1, +0.12 eV at −2 and +0.13 eV at −3. DD-RSH-CAM wasn't run in that cell, and its energies at those charges are given the same changes. A still larger cell might move a level by up to as much again, either way. Any other charge takes the change of the nearest one that was repeated without a trapped carrier. Where its own hole is spread and not trapped, that state takes the change of the one without it.", "As the Fermi level rises through the gap, the defect's charge seems to go from +1 to 0, then −3. (+1/0) isn't settled, and came out 1.82 eV above the valence-band top and 2.04 eV below the conduction-band bottom. (0/−3) lies 2.41 eV above the valence-band top and 1.45 eV below the conduction-band bottom. It takes more than one electron at once (negative U), and there the charge −1 lies 0.76 eV higher and −2 lies 0.45 eV higher.", "Counting from the valence-band top, the study from r²SCAN's energies, in HSE06's gap of 3.1 eV, has (+1/0) at 1.07 eV; (0/−1) at 1.43 eV; (−1/−3) at 1.88 eV. That puts (+1/0) 2.04 eV, (0/−1) 1.68 eV and (−1/−3) 1.23 eV below HSE06's conduction-band bottom. Not all of that study's levels are settled.", "At a charge of −3, it has 4 O at 1.93 Å, where W had 5 O at 1.72 to 1.98 Å (of which 1 O is now 2.43 Å away), and lies 0.3 Å off the site. At a charge of 0, with one unpaired electron and 95% of the atoms' spin on two O, it has 4 O at 1.90 to 1.97 Å, where W had 5 O at 1.72 to 1.98 Å (of which 2 O are now 2.34 to 2.59 Å away), and lies 0.7 Å off the site, and one O atom has moved 1.8 Å off its site, and two O have formed a bond of 1.26 Å. At a charge of +1, with two unpaired electrons and 89% of the atoms' spin on three O, it has 4 O at 1.93 Å, where W had 5 O at 1.72 to 1.98 Å (of which 2 O are now 2.36 to 2.59 Å away), and lies 0.7 Å off the site, and one O atom has moved 1.9 Å off its site, and two O have formed a bond of 1.24 Å.", "At a charge of −1 it can rearrange, but the best such structure that was found misses being stable by 0.76 eV where it comes nearest: it has 6 O at 1.90 to 2.01 Å, where W had 6 O at 1.72 to 2.18 Å.", "The defect's own relaxation in DD-RSH-CAM gained 0.46 eV at +1, 0.35 eV at 0, 0.09 eV at −1, 0.11 eV at −2 and 0.15 eV at −3.", "The following capture's numbers are only for information, and aren't settled, since one of its two states isn't counted as stable. At a charge of −3 the defect can capture a hole from the valence-band top, which frees 1.96 eV. The atoms then move, by 5.7 amu^½ Å in mass-weighted distance, and give 1.07 eV to phonons, so the emission peaks at 0.89 eV. Of that relaxation, 0.20 eV is the correction for the cell's size, mostly for the ions' polarisation beyond it. The motion and its forces are only those within the cell. By the forces that set off that motion, the phonons' mean energy is 73 meV, and so the Huang–Rhys factor is 15. That makes the band 0.66 eV wide at half its height in the cold, and 0.70 eV at 300 K. The two states' parabolas cross 0.18 eV up, which is the classical barrier to capture without light. Any error in DD-RSH-CAM's gap passes into these energies. This capture is at the level (−2/−3), 1.96 eV above the valence-band top and 1.90 eV below the conduction-band bottom. That isn't among the levels above, since the state at a charge of −2 misses being stable by 0.45 eV where it comes nearest. In that state, with one unpaired electron and 72% of the atoms' spin on one Au and one O, it has 6 O at 1.92 to 2.24 Å, where W had 6 O at 1.72 to 2.18 Å.", "Where Au has a partly filled d or f shell, its levels are less sure, since its starting structures and spins come from semilocal functionals, and a hybrid too can misplace such a shell.", "The search can miss holes that are trapped on separate anions, and the hybrid was given a further start for them only where its notes say so, on one choice of atoms. So a state with several holes may lie lower than any here, by some tenths of an eV or more, which would move or add levels on the valence band's side."]}, "run_times": ["HSE06 single point, with a search for lower states, in our DFT code, 2 runs (64 atoms): 277 to 390 s each on 8 vCPUs (AMD EPYC).", "HSE06 relaxation, with a search for lower states, in our DFT code, 9 runs (64 atoms): 168 to 1,656 s each on 8 vCPUs (AMD EPYC, Intel Xeon).", "HSE06 band edges of the host in our DFT code (16 atoms): 20 s on 16 vCPUs (AMD EPYC).", "HSE06 relaxation of the host's own cell in our DFT code (16 atoms): 77 s on 8 vCPUs (AMD EPYC).", "HSE06 band edges of the host in our DFT code (16 atoms): 58 s on 8 vCPUs (Intel Xeon).", "DD-RSH-CAM single point, with a search for lower states, in our DFT code, 2 runs (64 atoms): 540 to 640 s each on 8 vCPUs (AMD EPYC).", "DD-RSH-CAM relaxation, with a search for lower states, in our DFT code, 10 runs (64 atoms): 377 to 3,512 s each on 8 vCPUs (AMD EPYC, Intel Xeon).", "DD-RSH-CAM band edges of the host in our DFT code (16 atoms): 30 s on 16 vCPUs (AMD EPYC).", "DD-RSH-CAM relaxation of the host's own cell in our DFT code (16 atoms): 395 s on 8 vCPUs (Intel Xeon).", "DD-RSH-CAM band edges of the host in our DFT code (16 atoms): 154 s on 8 vCPUs (Intel Xeon).", "HSE06 single point of a reference in our DFT code, 2 runs (1 atoms): 15 to 19 s each on 8 vCPUs (AMD EPYC).", "r²SCAN single point, with a search for lower states, in our DFT code, 5 runs (64 atoms): 47 to 185 s each on 8 vCPUs (AMD EPYC, Intel Xeon).", "r²SCAN single point of a reference in our DFT code, 2 runs (1 atoms): 4 to 7 s each on 8 vCPUs (AMD EPYC, Intel Xeon).", "G₀W₀ of the host in our DFT code (16 atoms): 9 s on 16 vCPUs (AMD EPYC).", "G₀W₀ of a doped supercell in our DFT code, 2 runs (64 atoms): 66 to 145 s each on 16 vCPUs (Intel Xeon)."]}